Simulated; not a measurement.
{"material": "amorphous SiO₂/largely crystalline HfO₂ with an oxide layer of 75% Be and 25% Sr", "family": "dipole layers between amorphous silica and largely crystalline hafnia", "design": {"dopant": "Be", "codopant": "Sr", "share": 25}, "added_cations_1e14_per_cm2": {"Be": 5.44, "Sr": 1.81}, "method": "Learned potentials made this structure. NEP89 quenched the two films, and PET-MAD relaxed them, and then, with every mass set to 25 u, melted the middle of the stack at 5000 K, held it at 3200 K for 4.5 ps, cooled it to 1400 K in 9 ps and then to 100 K, and relaxed it. r²SCAN at 500 eV (PAW, Γ point, dipole correction) then relaxed it for up to 12 steps, towards 0.12 eV/Å. Atoms tagged 0 stayed where the potentials put them, and those tagged 2 moved as one body. The undoped stacks' and crystalline oxides' values were calculated beforehand in the DFT code, with the same PAW files. A threshold shift is the vacuum step of a blank, which is the same stack with a layer of HfO₂, less this stack's.", "check_against_measurements": "This method missed its check: for six elements, differences between mean shifts were 0.32 V off, where 0.25 was allowed and predicting no change gives 0.44. That supports a large change's direction, and not its size. The other quantities are unchecked. No measured shift was compared for Be. Measured with Sr alone, in other stacks: the most negative of five caps of unknown dose (Kirsch et al., Applied Physics Letters, 2008), whose shifts were 0.25 to 0.6 V in size (Sivasubramani et al., VLSI Symposium 2007).", "limits": "There is no silicon channel, gate metal or fixed charge, and the layer was put at the interface by hand. The potentials have no explicit long-range electrostatics. PET-MAD's energies favour large dipoles more than r²SCAN's do, so it probably exaggerates differences between layers. The slab's free faces can set its gap. The melt's height is fixed by an assumed volume for each oxide, which the added thickness mostly repeats.", "note": "This is one small glass. Its step scatters from glass to glass by 0.6 to 1.2 V, depending on the layer, so only the mean of many is a prediction. A state's shares are as the DFT code divides it among the atoms, and another division would give other shares.", "zero_of_the_shifts": "The blank only adds HfO₂ to HfO₂, which should shift nothing, yet its vacuum step lies 0.26 ± 0.05 V from that of the stack with no layer, for an unknown cause. So the zero of these shifts is unsure by about that much, and those from the blank were mostly more negative than the measured ones.", "threshold_shift_of_all_cells_V": {"mean": -0.321, "standard_error": 0.072, "cells": 128, "mean_from_the_stack_with_no_layer": -0.056}, "r2SCAN": {"vacuum_step_hafnia_less_silica_eV": -1.534, "slab_gap_eV": 3.834, "highest_filled_state_shares": {"O": 0.94, "Si": 0.04, "Hf": 0.0, "Be": 0.0, "Sr": 0.01}, "lowest_empty_state_shares": {"O": 0.4, "Si": 0.0, "Hf": 0.6, "Be": 0.0, "Sr": 0.0}, "threshold_shift_V": 0.195, "largest_force_left_eV_per_angstrom": 0.082, "dopants": {"Be": {"effective_coordination_number": 3.14, "oxygen_bond_angstrom": 1.581, "share_of_its_oxygens_on_Si": 0.33, "share_of_its_oxygens_on_Hf": 0.78}, "Sr": {"effective_coordination_number": 3.48, "oxygen_bond_angstrom": 2.454, "share_of_its_oxygens_on_Si": 0.5, "share_of_its_oxygens_on_Hf": 0.5}}, "Si_O_Si_bridges": 43, "oxygens_on_one_Si": 10, "O_O_bonds": 0}, "structure_from_the_learned_potentials": {"cell_angstrom": [10.5, 10.5, 28.0], "elements": "O Si O O O O Si O O O Si O O O Si O O Si O Si O Si O O O Si O Si Si O Si Si O O O O Si O O O O O Si O O O O O Si Si Si Si O O O O O O O O Si O O Si Si Si O O Si O Si O Hf O O O Hf Hf Hf O O O Hf Hf O O O Hf Hf O O Hf O O O O Hf O O Hf Hf Hf O O O O O O Hf O Hf O O O O O Hf O Hf Hf O Hf O Hf O O O O O O Hf O Hf O O O O O Hf Hf O O O O Be O O Sr Sr Be O O Be Be O O Be Be O O", "tags": "1010111101100101101110101000101111011100001000010010101001000001011011002222222111221221121211111221122211222111212121212121212122112212121112111111111111111111", "positions_angstrom": [[4.223, 2.772, 12.085], [9.276, 6.598, 8.74], [4.359, 8.07, 10.799], [2.996, 5.014, 5.023], [6.599, 2.153, 10.923], [8.779, 8.314, 11.912], [9.266, 5.373, 14.423], [1.052, 1.776, 10.765], [1.563, 6.036, 6.754], [8.795, 6.252, 10.252], [1.546, 0.417, 11.548], [9.256, 2.443, 7.308], [2.486, 1.594, 8.748], [0.001, 4.307, 14.439], [8.118, 1.306, 7.197], [8.322, 0.106, 10.718], [4.17, 7.557, 14.111], [5.619, 5.34, 8.294], [5.687, 10.343, 10.316], [4.245, 9.565, 10.337], [6.334, 4.247, 12.29], [3.418, 9.474, 7.278], [9.251, 0.692, 17.478], [8.483, 7.932, 8.222], [2.054, 4.282, 12.851], [4.455, 5.193, 5.726], [5.246, 6.572, 5.364], [1.819, 4.564, 6.091], [1.638, 4.213, 14.437], [4.248, 5.209, 7.384], [9.175, 0.212, 14.833], [1.641, 2.716, 9.581], [9.78, 6.589, 15.418], [9.077, 5.946, 12.902], [0.328, 7.123, 8.687], [6.717, 6.687, 11.904], [9.288, 9.844, 11.761], [2.563, 3.857, 10.314], [0.644, 3.569, 8.595], [4.739, 2.2, 7.44], [10.146, 8.079, 6.313], [4.772, 8.794, 6.702], [8.349, 6.784, 11.722], [6.522, 4.073, 7.775], [7.016, 1.912, 6.163], [3.622, 9.763, 8.88], [6.17, 6.789, 7.822], [6.24, 1.822, 13.527], [5.922, 2.996, 6.684], [5.887, 7.631, 6.449], [6.97, 0.806, 10.13], [8.675, 8.676, 6.796], [1.567, 0.736, 13.112], [8.685, 10.321, 6.845], [3.005, 10.271, 11.236], [0.257, 4.085, 5.988], [2.465, 3.141, 6.612], [9.982, 9.392, 15.508], [2.119, 8.528, 7.131], [7.323, 1.287, 8.612], [10.026, 3.853, 7.441], [3.101, 0.407, 6.544], [5.366, 3.873, 5.424], [5.702, 5.488, 11.466], [0.922, 7.451, 7.193], [5.873, 2.674, 12.27], [4.096, 5.428, 11.862], [9.201, 5.213, 7.842], [3.237, 4.007, 11.787], [5.628, 5.271, 9.876], [3.167, 1.871, 7.292], [7.318, 8.254, 5.959], [9.611, 2.483, 21.447], [8.256, 9.487, 22.908], [3.005, 5.983, 22.917], [8.255, 5.983, 22.909], [9.624, 5.982, 21.44], [6.954, 4.231, 22.546], [9.623, 9.484, 21.438], [9.158, 7.788, 17.644], [4.47, 0.796, 17.614], [6.273, 4.652, 17.499], [1.709, 7.733, 22.547], [6.96, 7.734, 22.538], [0.884, 4.274, 17.391], [8.197, 0.747, 20.957], [5.806, 2.485, 22.975], [0.0, 6.12, 17.562], [2.72, 7.932, 15.291], [2.947, 4.226, 20.966], [6.186, 7.39, 17.538], [1.701, 0.735, 22.554], [9.427, 5.695, 19.202], [4.105, 9.401, 19.232], [4.212, 6.05, 19.27], [6.491, 2.625, 16.009], [1.674, 0.925, 15.033], [0.553, 2.483, 22.977], [5.476, 4.231, 21.162], [2.713, 0.723, 18.799], [2.477, 4.171, 18.902], [4.371, 5.984, 21.445], [0.228, 4.231, 21.164], [5.816, 5.988, 22.967], [1.297, 0.791, 17.185], [3.637, 4.142, 17.224], [2.96, 7.736, 20.963], [5.475, 0.737, 21.162], [4.359, 2.485, 21.454], [1.462, 2.41, 19.007], [10.411, 2.457, 17.536], [8.782, 3.836, 17.122], [5.817, 9.482, 22.968], [6.724, 2.44, 18.883], [5.486, 7.735, 21.151], [6.661, 9.808, 18.632], [6.954, 0.736, 22.546], [2.34, 5.466, 15.207], [4.371, 9.485, 21.446], [7.592, 7.879, 18.863], [2.997, 2.486, 22.935], [2.842, 7.627, 18.74], [8.198, 4.224, 20.958], [7.845, 4.304, 18.909], [0.564, 5.987, 22.971], [9.235, 9.566, 19.375], [3.005, 9.486, 22.919], [3.976, 2.612, 19.317], [0.227, 0.738, 21.163], [2.946, 0.747, 20.968], [5.203, 2.808, 17.562], [1.189, 7.794, 17.097], [1.702, 4.23, 22.553], [8.248, 2.485, 22.926], [1.166, 7.883, 14.047], [0.238, 7.734, 21.154], [2.822, 9.874, 15.507], [8.211, 7.736, 20.953], [7.963, 0.817, 18.947], [10.467, 9.465, 17.699], [7.646, 0.33, 15.251], [0.563, 9.481, 22.97], [7.807, 4.926, 14.97], [9.316, 2.535, 19.306], [10.435, 7.964, 14.917], [2.189, 2.833, 15.079], [0.355, 9.808, 11.255], [2.563, 7.439, 12.051], [6.25, 7.078, 15.158], [3.252, 5.422, 16.434], [9.252, 0.011, 13.217], [3.573, 6.885, 16.913], [5.171, 10.08, 18.333], [6.763, 1.547, 14.904], [10.175, 1.465, 15.23], [1.593, 9.462, 18.964], [5.689, 6.065, 18.366], [7.446, 3.941, 16.166], [6.882, 6.035, 19.452], [1.57, 6.081, 18.996]]}, "structure_after_r2SCAN": {"cell_angstrom": [10.5, 10.5, 28.0], "elements": "O Si O O O O Si O O O Si O O O Si O O Si O Si O Si O O O Si O Si Si O Si Si O O O O Si O O O O O Si O O O O O Si Si Si Si O O O O O O O O Si O O Si Si Si O O Si O Si O Hf O O O Hf Hf Hf O O O Hf Hf O O O Hf Hf O O Hf O O O O Hf O O Hf Hf Hf O O O O O O Hf O Hf O O O O O Hf O Hf Hf O Hf O Hf O O O O O O Hf O Hf O O O O O Hf Hf O O O O Be O O Sr Sr Be O O Be Be O O Be Be O O", "tags": "1010111101100101101110101000101111011100001000010010101001000001011011002222222111221221121211111221122211222111212121212121212122112212121112111111111111111111", "positions_angstrom": [[4.146, 2.87, 12.102], [9.276, 6.598, 8.74], [4.316, 8.146, 10.871], [2.996, 5.014, 5.023], [6.5, 2.26, 10.88], [8.696, 8.409, 11.851], [9.133, 5.53, 14.426], [1.011, 1.83, 10.755], [1.563, 6.036, 6.754], [8.786, 6.287, 10.255], [1.485, 0.489, 11.567], [9.256, 2.443, 7.308], [2.486, 1.594, 8.748], [-0.127, 4.47, 14.433], [8.118, 1.306, 7.197], [8.26, 0.239, 10.757], [3.988, 7.73, 14.12], [5.619, 5.34, 8.294], [5.631, 10.422, 10.337], [4.201, 9.625, 10.361], [6.258, 4.35, 12.287], [3.418, 9.474, 7.278], [9.066, 0.928, 17.484], [8.483, 7.932, 8.222], [1.953, 4.384, 12.827], [4.455, 5.193, 5.726], [5.246, 6.572, 5.364], [1.819, 4.564, 6.091], [1.507, 4.364, 14.41], [4.248, 5.209, 7.384], [9.024, 0.376, 14.833], [1.644, 2.732, 9.575], [9.616, 6.758, 15.425], [8.977, 6.084, 12.902], [0.328, 7.123, 8.687], [6.644, 6.783, 11.823], [9.209, 9.938, 11.775], [2.538, 3.898, 10.3], [0.644, 3.569, 8.595], [4.739, 2.2, 7.44], [10.146, 8.079, 6.313], [4.772, 8.794, 6.702], [8.272, 6.878, 11.684], [6.522, 4.073, 7.775], [7.016, 1.912, 6.163], [3.622, 9.763, 8.88], [6.17, 6.789, 7.822], [6.176, 1.932, 13.501], [5.922, 2.996, 6.684], [5.887, 7.631, 6.449], [6.907, 0.892, 10.135], [8.675, 8.676, 6.796], [1.506, 0.838, 13.125], [8.685, 10.321, 6.845], [2.931, 10.333, 11.226], [0.257, 4.085, 5.988], [2.465, 3.141, 6.612], [9.817, 9.568, 15.541], [2.119, 8.528, 7.131], [7.323, 1.287, 8.612], [10.026, 3.853, 7.441], [3.101, 0.407, 6.544], [5.366, 3.873, 5.424], [5.62, 5.576, 11.446], [0.922, 7.451, 7.193], [5.797, 2.779, 12.244], [4.018, 5.52, 11.856], [9.201, 5.213, 7.842], [3.16, 4.099, 11.785], [5.558, 5.283, 9.87], [3.167, 1.871, 7.292], [7.318, 8.254, 5.959], [9.36, 2.727, 21.448], [8.005, 9.731, 22.909], [2.754, 6.227, 22.918], [8.004, 6.227, 22.91], [9.372, 6.226, 21.441], [6.703, 4.474, 22.548], [9.372, 9.728, 21.44], [8.948, 8.004, 17.663], [4.266, 1.04, 17.622], [6.066, 4.891, 17.48], [1.458, 7.977, 22.548], [6.709, 7.978, 22.54], [0.69, 4.509, 17.387], [7.946, 0.991, 20.958], [5.555, 2.729, 22.976], [-0.202, 6.348, 17.583], [2.546, 8.146, 15.296], [2.696, 4.47, 20.967], [5.964, 7.628, 17.542], [1.45, 0.979, 22.556], [9.214, 5.904, 19.206], [3.882, 9.642, 19.225], [4.005, 6.293, 19.275], [6.296, 2.815, 15.996], [1.521, 1.092, 15.044], [0.302, 2.727, 22.978], [5.225, 4.475, 21.164], [2.498, 0.95, 18.789], [2.259, 4.401, 18.901], [4.12, 6.228, 21.446], [-0.024, 4.475, 21.165], [5.564, 6.232, 22.968], [1.109, 1.011, 17.187], [3.428, 4.363, 17.227], [2.709, 7.979, 20.964], [5.224, 0.981, 21.164], [4.108, 2.729, 21.455], [1.243, 2.638, 19.013], [10.217, 2.685, 17.55], [8.576, 4.029, 17.124], [5.566, 9.726, 22.97], [6.508, 2.68, 18.878], [5.235, 7.979, 21.152], [6.439, 10.063, 18.64], [6.703, 0.98, 22.547], [2.2, 5.632, 15.152], [4.12, 9.729, 21.448], [7.362, 8.128, 18.862], [2.746, 2.73, 22.936], [2.631, 7.852, 18.739], [7.947, 4.468, 20.959], [7.626, 4.543, 18.905], [0.313, 6.231, 22.972], [8.996, 9.806, 19.373], [2.754, 9.73, 22.92], [3.755, 2.859, 19.313], [-0.024, 0.982, 21.165], [2.695, 0.991, 20.969], [5.002, 3.044, 17.555], [0.981, 8.014, 17.085], [1.451, 4.474, 22.554], [7.996, 2.729, 22.927], [0.999, 8.079, 14.059], [-0.013, 7.978, 21.155], [2.686, 10.071, 15.581], [7.96, 7.98, 20.954], [7.756, 1.057, 18.943], [10.257, 9.689, 17.708], [7.508, 0.522, 15.272], [0.312, 9.725, 22.971], [7.668, 5.076, 14.95], [9.096, 2.771, 19.311], [10.28, 8.139, 14.949], [2.039, 2.992, 15.088], [0.278, 9.895, 11.294], [2.481, 7.539, 12.087], [6.013, 7.131, 15.207], [3.046, 5.622, 16.417], [9.126, 0.081, 13.238], [3.353, 7.073, 16.915], [4.953, 10.316, 18.328], [6.62, 1.722, 14.911], [10.026, 1.63, 15.191], [1.371, 9.687, 18.97], [5.476, 6.307, 18.378], [7.28, 4.11, 16.144], [6.668, 6.276, 19.452], [1.357, 6.32, 19.012]]}, "run_times": ["melt and quench of 2 cells with the learned potential PET-MAD, 64 runs (160 atoms): 2,404 to 5,234 s each on 4 vCPUs (AMD EPYC, Intel Xeon).", "r²SCAN relaxation, 128 runs (160 atoms): 104 to 851 s each on 16 vCPUs (AMD EPYC, Intel Xeon).", "HSE06 single point, 4 runs (160 atoms): 372 to 573 s each on 16 vCPUs (AMD EPYC, Intel Xeon)."]}